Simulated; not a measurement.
{"formula": "V2AuAl", "space_group": "I4/mmm", "property": "orbital make-up of the electronic states", "method": {"name": "r²SCAN, with Löwdin's projections of the states", "program": "our DFT code", "known_error": "In our tests on 61 crystals, our DFT code and VASP agreed within 0.05 eV on a centre and 1 point on a share nine times in ten, but another choice of orbitals often changes a share by 10 to 60% of itself, and typically moves a centre by 0.1 eV, or by 0.3 for an early metal's d and 0.7 for a metal's p."}, "notes": ["Our DFT code projects the states on free atoms' orbitals, made orthogonal by Löwdin's method, and our own script averages over energy, so counts and shares are approximate.", "A shell's centre is the mean energy of the middle 80% of its filled states, over all its element's atoms, and its marks are the means around their 10% and 90% points. Its count includes its share of the bonds, so a formally empty shell has one too.", "Energies are from the Fermi level, and states are counted down to −12 eV, or −17 for V 3d and Al 3p. A shell may have gaps between its marks, so its centre is a mean and needn't be a level. Weight in a distant band can pull a mark far out, and the centre too.", "Densities of states are of both spins, and are converged to about 5%, except beside narrow peaks and in dips. Those at the Fermi level are averaged over about 0.1 eV, so beside a steep edge they take in its tail.", "The rest of the states lies in shells that aren't named, such as most elements' outer s, or in no orbital, as between the atoms. Most metals' empty p shells aren't projected on, so their neighbours' counts and shares take in part of that weight.", "These states are calculated without spin–orbit coupling, which would split Au 5d.", "The remaining notes are on the crystal's structure and ground state.", "r²SCAN can give a metal moments that are too large, or that the real one lacks, and can choose the wrong order.", "r²SCAN's large moments on V made several metals' volumes over 5% too large in our tests."], "structure": {"cell": {"a": 3.728, "c": 8.557}, "sites": [["V", "4d", 0, 0.5, 0.25], ["Au", "2a", 0, 0, 0], ["Al", "2b", 0, 0, 0.5]], "relaxed_in": "r²SCAN", "starting_structure": "a calculated one from the Alexandria database"}, "values": {"filled_shells": {"V 3d": {"electrons_per_atom": 4.0, "centre_eV": -1.46, "lower_mark_eV": -4.1, "upper_mark_eV": -0.5}, "Au 5d": {"electrons_per_atom": 9.5, "centre_eV": -5.73, "lower_mark_eV": -6.6, "upper_mark_eV": -3.8}, "Al 3p": {"electrons_per_atom": 2.6, "centre_eV": -3.45, "lower_mark_eV": -7.1, "upper_mark_eV": -0.8}}, "states_at_the_fermi_level_per_eV_per_atom": 0.49, "mean_states_per_eV_per_atom_in_ranges_from_the_fermi_level": {"−1.5 to 0 eV": 1.01, "−0.3 to 0 eV": 0.49, "0 to 0.3 eV": 0.39, "0 to 1.5 eV": 0.49}, "shares_at_the_fermi_level_percent": {"V 3d": 76, "Al 3p": 10, "Au 5d": 6, "the rest": 8}, "states_at_the_fermi_level_per_eV_per_atom_of_its_element": {"V 3d": 0.75, "Au 5d": 0.11, "Al 3p": 0.2}}, "ground_state": {"method": "r²SCAN", "program": "our DFT code", "energy_above_hull_meV_per_atom": 0, "magnetic_order": "antiferromagnetic"}, "notes_on_the_results": {"notes": ["Within 1.5 eV of the Fermi level the density of states, per eV and atom and averaged over about 0.1 eV, is highest (1.49) at −0.80 eV. It stays above half of that from −1.83 to −0.58 eV, which reaches beyond those 1.5 eV. Within 1.5 eV of the Fermi level it is lowest (0.27) at +0.85 eV.", "The remaining notes are on the crystal's structure and ground state.", "The crystal's relaxation began in space group Immm with 4 atoms in the primitive cell, and ended within 0.03 Å of the higher symmetry of space group I4/mmm."]}, "run_times": {"this_property": ["Our DFT code, r²SCAN single point with density of states (4 atoms, 10×10×10 k-mesh, 19×19×19 k-mesh for the density of states, spin-polarised): 52 s on 16 vCPUs (AMD EPYC)."]}}